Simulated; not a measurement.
{"formula": "MgHg2Te3", "space_group": "Cmc2_1", "property": "surface energy and band edges", "of": {"face": "(1 1 0)", "terminations": ["Hg2Te2, with MgHgTe2 at 2.30 Å beneath it as cut", "MgHgTe2, with MgHgTe2 at 2.27 Å beneath it as cut"]}, "method": {"name": "r²SCAN+rVV10 on a slab, with HSE06 for the band edges that are marked so", "program": "dft", "known_error": "In our tests on ten faces, ionisation energies were on average 0.4 eV off in HSE06 and 0.8 in r²SCAN, and up to 1.1 and 1.7 too low (MgO), and seven faces' affinities 0.3 and 0.4 eV off on average, and up to 0.9 and 1.2; the surface energy is untested."}, "notes": ["The cut breaks 5.0 Hg–Te (2.83 to 2.84 Å) and 1.7 Mg–Te (2.78 Å) bonds per nm², for the two new faces together.", "The slab's two sides differ, so its energy and stress are their means, and any pair of numbers is in the order of the terminations.", "The slab is bare and stoichiometric. A learned potential (PET-OMat) chose its cut and starting positions, from which r²SCAN+rVV10 relaxed it, with its middle held. A reconstruction may have been missed.", "The remaining notes are on the crystal's structure and ground state.", "Without spin–orbit coupling, a narrow gap in r²SCAN+rVV10 of a compound of Sb, Te, Hg or Tl can be too wide as well as too narrow.", "With spin–orbit coupling a gap in r²SCAN+rVV10 is usually too narrow, so it needn't be nearer the real one than the gap without."], "values": {"mean_surface_energy_J_per_m2": 0.27, "ionisation_energy_eV": [5.34, 5.37], "electron_affinity_eV": [4.59, 4.62], "ionisation_energy_hse06_eV": [5.55, 5.59], "electron_affinity_hse06_eV": [4.43, 4.47], "mean_tensile_surface_stress_averaged_over_directions_N_per_m": 0.3, "outer_atoms_move_out_from_slab_middle_A": [{"Te": 0.19, "Hg": -0.58}, {"Te": 0.2, "Hg": -0.57, "Mg": -0.64}]}, "structure": {"cell": {"a": 13.738, "b": 7.936, "c": 7.547}, "sites": [["Mg", "4a", 0, 0.1654, 0], ["Hg", "8b", 0.167, 0.3314, 0.4991], ["Te", "4a", 0, 0.1616, 0.3684], ["Te", "8b", 0.1642, 0.3326, 0.8743]], "relaxed_in": "r²SCAN+rVV10", "starting_structure": "a calculated one from the Open Quantum Materials Database", "slab": {"atoms": 36, "thickness_A": 20.6, "surface_cell": {"a": 7.55, "b": 7.93, "gamma": 90.0}}}, "ground_state": {"method": "r²SCAN+rVV10", "program": "dft", "energy_above_hull_meV_per_atom": 18, "magnetic_order": "none"}, "notes_on_the_results": {"notes": ["The values leave out spin–orbit coupling, which takes the crystal's gap from 0.75 to 0.50 eV, and can move both band edges.", "Another cut of this face gives 0.32 J/m²."]}, "run_times": {"this_property": ["The learned potential PET-OMat, first guess at the structure, which DFT may not use (12 atoms): 10 s on 4 vCPUs (AMD EPYC).", "The learned potential PET-OMat, screening and relaxations of candidate slabs, 3 runs (at most 128 atoms): from 49 s (1 face) to 4.8 min (12 faces) on 16 vCPUs (AMD EPYC), summing to 6.5 min.", "r²SCAN+rVV10 relaxation in a fixed cell, 8 runs (cell with vacuum): from 26 s (24 atoms, 9 k-points, 6 steps) to 74 s (60 atoms, 6 k-points, 5 steps) on 16 vCPUs (AMD EPYC), summing to 5.7 min.", "r²SCAN+rVV10 single point, 12 runs (cell with vacuum): from 17 s (24 atoms, 9 k-points) to 65 s (60 atoms, 12 k-points) on 16 vCPUs (AMD EPYC), summing to 6.7 min.", "r²SCAN+rVV10 single point, 4 runs: from 33 s (12 atoms, 108 k-points) to 39 s (12 atoms, 80 k-points) on 4 vCPUs (AMD EPYC), summing to 2.4 min.", "r²SCAN+rVV10 single point with band energies, 4 runs (cell with vacuum): from 62 s (36 atoms, 16 k-points, bands at 16 k-points) to 2.5 min (60 atoms, 12 k-points, bands at 14 k-points) on 16 vCPUs, summing to 6.1 min.", "r²SCAN+rVV10 single point with band energies, 2 runs (12 atoms, bands at 1 k-point): 17 s (36 k-points) and 23 s (60 k-points) on 4 vCPUs (AMD EPYC).", "HSE06 single point, 5 runs: from 23 s (12 atoms, 36 k-points) to 4.4 min (36 atoms, 6 k-points, cell with vacuum) on 16 vCPUs (AMD EPYC), summing to 9.8 min.", "Together these used 9.5 vCPU-hours.", "These runs were for 4 cuts of its faces together."]}}